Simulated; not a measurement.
{"formula": "Pd", "space_group": "Fm-3m", "property": "the elastic constants, and the bulk, shear and Young's moduli, in a hybrid", "method": {"name": "small strains in a hybrid, starting from the crystal as relaxed in r²SCANh", "program": "dft", "run_in": "r²SCANh", "in_general": "The crystal is strained slightly along each independent direction, in the hybrid that relaxed it and its own magnetic order. Each cell's atoms are relaxed on a coarse k-mesh, and r²SCAN's change of stress on a fine one corrects for that, except in a magnetic or correlated insulator, or where a strain nearly closes r²SCAN's gap. The moduli are Hill's means at 0 K. The DFT code relaxes the crystal and each strained cell's atoms, and gives the stresses. Our own scripts combine them and fit the constants.", "caveats": ["Those differ slightly, which adds to the error of any difference between the runs, and can by itself fail a check."]}, "caution": "Some of these results are doubtful; see the notes after them.", "structure": {"cell": {"a": 3.906}, "sites": [["Pd", "4a", 0, 0, 0]], "relaxed_in": "r²SCANh", "starting_structure": "a measured one from the Crystallography Open Database"}, "values": {"bulk_modulus_in_GPa": null, "shear_modulus_in_GPa": null, "Young's_modulus_in_GPa": null}, "notes_on_the_results": {"notes": ["There are no reliable elastic constants in r²SCANh. A strained cell lies 1.5 meV per atom lower than it would if its stress were linear in the strain, so the stresses give no reliable elastic constants. That can happen where a strain lets an open shell's orbitals or spins settle into another state, or where the crystal is near an instability.", "A linear fit to the stresses all the same gives, in GPa, C₁₁ = 244, C₁₂ = 156, C₄₄ = 62.8 (atoms relaxed under strains of about 2%). Hill's mean of those gives a bulk modulus of 186 GPa and a shear modulus of 54.5 GPa. These numbers may be far off, and don't count as results."]}, "run_times": {"this_calculation": ["r²SCAN relaxation in a fixed cell for the elastic constants (1 atom, 29×29×29 k-mesh, spin-polarised, 1 step): 22 s on 4 vCPUs (Intel Xeon).", "r²SCAN relaxation in a fixed cell for the elastic constants, 2 runs (1 atom, 29×29×29 k-mesh, spin-polarised, 1 step): 21 to 23 s each on 16 vCPUs.", "r²SCANh relaxation in a fixed cell for the elastic constants, 3 runs (1 atom, 14×14×14 k-mesh, spin-polarised, 1 step): 35 s to 1.7 min each on 16 vCPUs, summing to 4.0 min.", "r²SCAN single point for the elastic constants, 10 runs (1 atom, spin-polarised): from 5 s (14×14×14 k-mesh) to 12 s (16×16×16 k-mesh) on 4 vCPUs (Intel Xeon), summing to 90 s.", "r²SCAN single point for the elastic constants, 3 runs (1 atom, 29×29×29 k-mesh, spin-polarised): 14 to 71 s each on 4 vCPUs (Intel Xeon), summing to 2.3 min.", "r²SCANh single point for the elastic constants, 2 runs (1 atom, 16×16×16 k-mesh, spin-polarised): 2.5 to 4.0 min each on 16 vCPUs (Intel Xeon).", "Together these used 3.3 vCPU-hours."]}}